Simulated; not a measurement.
{"formula": "InSnF6", "space_group": "Fm-3m", "property": "plasma frequency and Fermi velocity", "method": {"name": "r²SCAN", "program": "The DFT code and BoltzTraP2 26.3.1", "known_error": "In our tests on 28 metals, its plasma frequencies missed the measured ones by 13% in the median and were mostly too high, most of all in the magnets Fe and FeSn, at 1.7 and 2.6 times the measured."}, "notes": ["BoltzTraP2 interpolated the bands from 56 irreducible k-points. The sums over the Fermi surface are at 300 K, without spin–orbit coupling. The plasma frequency is Drude's, unscreened. All electrons are taken to have one mean free path λ, which isn't calculated. Correlations that make electrons heavier are left out."], "caution": "The crystal's structure or ground state is in some doubt; see the notes after the results.", "structure": {"cell": {"a": 8.394}, "sites": [["In", "4a", 0, 0, 0], ["Sn", "4b", 0.5, 0.5, 0.5], ["F", "24e", 0.2512, 0, 0]], "relaxed_in": "r²SCAN", "starting_structure": "a calculated one from the Alexandria database"}, "values": {"plasma_frequency_eV": 2.88, "rms_fermi_velocity_1e5_m_per_s": 5.89, "resistivity_times_mean_free_path_1e-16_ohm_m2": 35.7}, "ground_state": {"method": "r²SCAN", "program": "dft", "energy_above_hull_meV_per_atom": 123, "magnetic_order": "none"}, "notes_on_the_results": {"notes": ["On their own k-mesh, these sums have 0.17 states per eV and atom at the Fermi level.", "The remaining notes are on the crystal's structure and ground state.", "In our runs, under 1% of the halogen-rich crystals that began from a measured structure were metals without moments. So the real crystal may distort, split its valences or take moments, and have a gap, though HSE06 seldom opened one in such a metal's own structure."]}, "run_times": {"this_property": ["r²SCAN single point with band energies, 2 runs (8 atoms, 7×7×7 k-mesh): 4 s (bands at 29 k-points) and 5 s (bands at 56 k-points) on 4 vCPUs (AMD EPYC).", "r²SCAN single point with band energies (8 atoms, 7×7×7 k-mesh, bands at 320 k-points): 7 s on 16 vCPUs (AMD EPYC).", "BoltzTraP2, band interpolation and Boltzmann transport, 2 runs (8 atoms, 1 band): 4 s (56 irreducible k-points) and 5 s (29 irreducible k-points) on 4 vCPUs (AMD EPYC).", "Together these used 3.1 vCPU-minutes."]}}